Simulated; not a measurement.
{"formula": "Sr(OH)2·H2O", "space_group": "Pmc2_1", "property": "Raman spectrum", "method": {"name": "harmonic modes at Γ, from force constants by displacements in r²SCAN+rVV10, and Born charges and Raman tensors by perturbation theory in r²SCAN, with Placzek's formula for a powder's areas at 532 nm and 300 K, off resonance", "program": "The DFT code, with our own scripts for the modes, their symmetries and their areas", "known_error": "In our tests on 40 insulators, half of 110 measured Raman lines were met within 1.4%, and nine in ten within 7%; the line of largest area was the one that is measured strongest in 8 of 10 crystals (whose spectra we took from memory), and no efficiency was set against a measured one."}, "notes": ["Strongest means of largest area. Widths aren't calculated, and a narrow line may stand taller.", "Only a few kinds of bond are examined in naming a mode's motion, so it may also stretch others.", "Polar modes are given at their transverse frequencies, with only the Raman area that is scattered within about 15 cm⁻¹ of those. Their longitudinal and oblique waves scatter at other frequencies, and are left out of the lines, the total and the shares.", "Stability away from Γ wasn't calculated.", "The remaining notes are on the crystal's structure and ground state.", "The gap in r²SCAN+rVV10 is typically 20 to 30% too narrow, by our tests."], "caution": "Some of these results are doubtful; see the notes after them.", "structure": {"cell": {"a": 3.646, "b": 6.117, "c": 6.578}, "sites": [["Sr", "2a", 0, 0.1317, 0], ["O", "2a", 0, 0.2837, 0.3767], ["O", "2b", 0.5, 0.0632, 0.7162], ["O", "2b", 0.5, 0.4426, 0.011], ["H", "2b", 0.5, 0.2029, 0.648], ["H", "2b", 0.5, 0.4696, 0.1556], ["H", "4c", 0.2091, 0.3766, 0.4245]], "relaxed_in": "r²SCAN+rVV10", "starting_structure": "a calculated one from the Materials Project"}, "values": {"lines_allowed_by_symmetry": 45, "strongest_line_cm-1": 3757, "strongest_line_percent_of_area": 25, "strongest_line_efficiency_1e-9_per_cm_per_sr": 55, "total_efficiency_1e-9_per_cm_per_sr": 220, "lines": [{"frequency_cm-1": 99, "symmetry": "A2", "area_percent_of_strongest": 2, "kinetic_energy_and_motion": "Sr 91%"}, {"frequency_cm-1": 108, "symmetry": "A1", "area_percent_of_strongest": 2, "kinetic_energy_and_motion": "Sr 78%, O 19%"}, {"frequency_cm-1": 135, "symmetry": "B2", "area_percent_of_strongest": "<1", "kinetic_energy_and_motion": "O 80%, Sr 17%"}, {"frequency_cm-1": 164, "symmetry": "B1", "area_percent_of_strongest": "<1", "kinetic_energy_and_motion": "O 67%, Sr 27%"}, {"frequency_cm-1": 168, "symmetry": "A1", "area_percent_of_strongest": 1, "kinetic_energy_and_motion": "O 65%, Sr 27%"}, {"frequency_cm-1": 173, "symmetry": "A2", "area_percent_of_strongest": 13, "kinetic_energy_and_motion": "O 82%; shifts H₂O groups"}, {"frequency_cm-1": 177, "symmetry": "B2", "area_percent_of_strongest": 1, "kinetic_energy_and_motion": "Sr 78%, O 20%"}, {"frequency_cm-1": 204, "symmetry": "A1", "area_percent_of_strongest": 5, "kinetic_energy_and_motion": "O 95%; shifts OH groups"}, {"frequency_cm-1": 213, "symmetry": "A1", "area_percent_of_strongest": 6, "kinetic_energy_and_motion": "O 78%, Sr 17%"}, {"frequency_cm-1": 218, "symmetry": "B2", "area_percent_of_strongest": 1, "kinetic_energy_and_motion": "O 87%; shifts H₂O groups"}, {"frequency_cm-1": 224, "symmetry": "B2", "area_percent_of_strongest": "<1", "kinetic_energy_and_motion": "O 69%, Sr 29%; shifts OH groups"}, {"frequency_cm-1": 235, "symmetry": "B1", "area_percent_of_strongest": "<1", "kinetic_energy_and_motion": "O 89%; shifts OH groups"}, {"frequency_cm-1": 238, "symmetry": "A2", "area_percent_of_strongest": 2, "kinetic_energy_and_motion": "O 97%; shifts OH groups"}, {"frequency_cm-1": 263, "symmetry": "A1", "area_percent_of_strongest": 3, "kinetic_energy_and_motion": "O 89%; shifts OH groups"}, {"frequency_cm-1": 270, "symmetry": "A2", "area_percent_of_strongest": 1, "kinetic_energy_and_motion": "O 93%; shifts OH groups"}, {"frequency_cm-1": 277, "symmetry": "A1", "area_percent_of_strongest": 1, "kinetic_energy_and_motion": "O 91%; shifts OH groups"}, {"frequency_cm-1": 287, "symmetry": "B1", "area_percent_of_strongest": "<1", "kinetic_energy_and_motion": "O 89%"}, {"frequency_cm-1": 295, "symmetry": "B2", "area_percent_of_strongest": 1, "kinetic_energy_and_motion": "O 89%; shifts OH groups"}, {"frequency_cm-1": 327, "symmetry": "B2", "area_percent_of_strongest": "<1", "kinetic_energy_and_motion": "O 87%; shifts OH groups"}, {"frequency_cm-1": 388, "symmetry": "A1", "area_percent_of_strongest": 2, "kinetic_energy_and_motion": "O 93%"}, {"frequency_cm-1": 418, "symmetry": "B2", "area_percent_of_strongest": "<1", "kinetic_energy_and_motion": "O 90%; shifts OH groups"}, {"frequency_cm-1": 429, "symmetry": "A2", "area_percent_of_strongest": 7, "kinetic_energy_and_motion": "H 97%; turns OH groups"}, {"frequency_cm-1": 505, "symmetry": "B1", "area_percent_of_strongest": 3, "kinetic_energy_and_motion": "H 95%; turns OH groups"}, {"frequency_cm-1": 556, "symmetry": "A1", "area_percent_of_strongest": "<1", "kinetic_energy_and_motion": "H 94%; turns OH groups"}, {"frequency_cm-1": 573, "symmetry": "A2", "area_percent_of_strongest": 1, "kinetic_energy_and_motion": "H 97%; turns OH groups"}, {"frequency_cm-1": 593, "symmetry": "B1", "area_percent_of_strongest": "<1", "kinetic_energy_and_motion": "H 97%; turns OH groups"}, {"frequency_cm-1": 609, "symmetry": "B2", "area_percent_of_strongest": "<1", "kinetic_energy_and_motion": "H 85%; turns OH groups"}, {"frequency_cm-1": 727, "symmetry": "B2", "area_percent_of_strongest": "<1", "kinetic_energy_and_motion": "H 97%; turns OH groups"}, {"frequency_cm-1": 728, "symmetry": "B1", "area_percent_of_strongest": "<1", "kinetic_energy_and_motion": "H 96%; turns H₂O groups"}, {"frequency_cm-1": 742, "symmetry": "A2", "area_percent_of_strongest": 3, "kinetic_energy_and_motion": "H 96%; turns H₂O groups"}, {"frequency_cm-1": 759, "symmetry": "A1", "area_percent_of_strongest": 4, "kinetic_energy_and_motion": "H 96%; turns OH groups"}, {"frequency_cm-1": 939, "symmetry": "B1", "area_percent_of_strongest": "<1", "kinetic_energy_and_motion": "H 100%; turns H₂O groups"}, {"frequency_cm-1": 1028, "symmetry": "A2", "area_percent_of_strongest": "<1", "kinetic_energy_and_motion": "H 99%; turns H₂O groups"}, {"frequency_cm-1": 1117, "symmetry": "B2", "area_percent_of_strongest": 5, "kinetic_energy_and_motion": "H 95%; turns H₂O groups"}, {"frequency_cm-1": 1129, "symmetry": "A1", "area_percent_of_strongest": 8, "kinetic_energy_and_motion": "H 95%; turns H₂O groups"}, {"frequency_cm-1": 1751, "symmetry": "A1", "area_percent_of_strongest": 5, "kinetic_energy_and_motion": "H 94%; bends H₂O groups"}, {"frequency_cm-1": 1757, "symmetry": "B2", "area_percent_of_strongest": 2, "kinetic_energy_and_motion": "H 94%; bends H₂O groups"}, {"frequency_cm-1": 2875, "symmetry": "A2", "area_percent_of_strongest": 78, "kinetic_energy_and_motion": "H 91%; stretches O–H antisymmetrically"}, {"frequency_cm-1": 2875, "symmetry": "B1", "area_percent_of_strongest": 12, "kinetic_energy_and_motion": "H 91%; stretches O–H antisymmetrically"}, {"frequency_cm-1": 3093, "symmetry": "A1", "area_percent_of_strongest": 70, "kinetic_energy_and_motion": "H 96%; stretches O–H symmetrically"}, {"frequency_cm-1": 3119, "symmetry": "B2", "area_percent_of_strongest": 8, "kinetic_energy_and_motion": "H 96%; stretches O–H symmetrically"}, {"frequency_cm-1": 3757, "symmetry": "A1", "area_percent_of_strongest": 100, "kinetic_energy_and_motion": "H 94%; stretches O–H"}, {"frequency_cm-1": 3761, "symmetry": "B2", "area_percent_of_strongest": 20, "kinetic_energy_and_motion": "H 94%; stretches O–H"}, {"frequency_cm-1": 3768, "symmetry": "A1", "area_percent_of_strongest": 31, "kinetic_energy_and_motion": "H 94%; stretches O–H"}, {"frequency_cm-1": 3775, "symmetry": "B2", "area_percent_of_strongest": 3, "kinetic_energy_and_motion": "H 94%; stretches O–H"}], "optical_modes_by_where_symmetry_allows_them": {"Raman": "9A2", "Raman and infrared": "14A1 + 8B1 + 14B2"}, "mean_electronic_permittivity": 2.61}, "ground_state": {"method": "r²SCAN+rVV10", "program": "dft", "energy_above_hull_meV_per_atom": 0, "magnetic_order": "none"}, "notes_on_the_results": {"notes": ["The line at 2875 cm⁻¹ is 78% as strong as the strongest, so the calculation's error could make them change places.", "In the vibration at 3757 cm⁻¹, with the largest move of an atom taken as 0.1 Å, the first-order changes of length include 0.00 to +0.11 Å for O–H (0.97 to 1.00 Å long, and changing most at 0.97).", "For the three strongest lines, the sites with at least 15% of the kinetic energy are: H2 (83%) in the A1 line at 3757 cm⁻¹; H3 (91%) in the A2 line at 2875 cm⁻¹; H3 (96%) in the A1 line at 3093 cm⁻¹. An element's sites are numbered in the structure's order.", "The remaining notes are on the crystal's structure and ground state.", "Learned potentials relaxed some other structures of this formula and put them higher, and DFT didn't calculate them, so one may still be lower."]}, "run_times": {"this_property": ["r²SCAN+rVV10 finite-difference Γ-point phonons with their ground state (16 atoms, 60 k-points): 45 s on 16 vCPUs (AMD EPYC).", "r²SCAN DFPT permittivity and Born charges with their ground state (16 atoms, 60 k-points, further k-points of its own for the field's response): 9 s on 16 vCPUs (AMD EPYC).", "r²SCAN DFPT Raman tensors and χ⁽²⁾ with their ground state (16 atoms, 45 k-points, 96-point k-mesh for the density and further k-points of its own for the field's response): 24 s on 16 vCPUs (AMD EPYC).", "Together these used 21 vCPU-minutes."]}}